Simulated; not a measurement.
{"formula": "MoN2F5", "space_group": "Immm", "property": "a calculation that gave no result", "of": {"calculation": "magnetocrystalline anisotropy", "settings": {"functional": "r2SCAN", "self-consistent": false}}, "method": {"name": "magnetocrystalline anisotropy, for the crystal as relaxed in r²SCAN+U+rVV10 (U = 2.7 eV on Mo)", "program": "dft"}, "notes": ["The remaining notes are on the crystal's structure and ground state.", "r²SCAN+U+rVV10 can choose the wrong magnetic order, or give one to a crystal that really has none.", "A U can give moments to a compound with one d electron that really has none, as it does the metal SrVO₃, and VO₂, whose ions really pair."], "caution": "The crystal's structure or ground state is in some doubt; see the notes after the results.", "structure": {"cell": {"a": 4.015, "b": 7.359, "c": 8.681}, "sites": [["Mo", "2a", 0, 0, 0], ["N", "4h", 0, 0.0743, 0.5], ["F", "2b", 0, 0.5, 0.5], ["F", "8l", 0, 0.1715, 0.1548]], "relaxed_in": "r²SCAN+U+rVV10 (U = 2.7 eV on Mo)", "starting_structure": "a calculated one from the Alexandria database"}, "ground_state": {"method": "r²SCAN+U+rVV10", "program": "dft", "energy_above_hull_meV_per_atom": 50, "magnetic_order": "antiferromagnetic"}, "notes_on_the_results": {"notes": ["The anisotropy is not settled, since second variation couldn't be solved, and self-consistent runs alone aren't made for an order of so low a symmetry. The finest k-mesh has 72 points, with a smearing of 0.05 eV.", "The remaining notes are on the crystal's structure and ground state.", "The gap in r²SCAN+U+rVV10 may be too narrow, but a U on Mo or W can also open a gap in a crystal that is really a metal."]}, "run_times": {"this_calculation": ["r²SCAN single point with force-theorem magnetic anisotropy, stopped by an error (16 atoms, 45 k-points, spin-polarised): 23 s on 16 vCPUs (AMD EPYC).", "r²SCAN single point (16 atoms, 45 k-points, spin-polarised): 19 s on 4 vCPUs (AMD EPYC).", "r²SCAN single point (16 atoms, 72 k-points, spin-polarised): 10 s on 16 vCPUs (AMD EPYC).", "pymatgen, Ewald sums of magnetic dipoles: 1 s on 4 vCPUs (AMD EPYC).", "Together these used 10 vCPU-minutes."]}}